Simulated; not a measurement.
{"formula": "YCoIn4Ga", "space_group": "P4/mmm", "property": "orbital make-up of the electronic states", "method": {"name": "r²SCAN, with Löwdin's projections of the states", "program": "our DFT code", "known_error": "In our tests on 61 crystals, our DFT code and VASP agreed within 0.05 eV on a centre and 1 point on a share nine times in ten, but another choice of orbitals often changes a share by 10 to 60% of itself, and typically moves a centre by 0.1 eV, or by 0.3 for an early metal's d and 0.7 for a metal's p."}, "notes": ["Our DFT code projects the states on free atoms' orbitals, made orthogonal by Löwdin's method, and our own script averages over energy, so counts and shares are approximate.", "A shell's centre is the mean energy of the middle 80% of its filled states, over all its element's atoms, and its marks are the means around their 10% and 90% points. Its count includes its share of the bonds, so a formally empty shell has one too.", "Energies are from the Fermi level, and states are counted down to −12 eV, or −17 for Y 4d, In 5s, In 5p, Ga 4s and Ga 4p. A shell may have gaps between its marks, so its centre is a mean and needn't be a level. Weight in a distant band can pull a mark far out, and the centre too.", "Densities of states are of both spins, and are converged to about 5%, except beside narrow peaks and in dips. Those at the Fermi level are averaged over about 0.1 eV, so beside a steep edge they take in its tail.", "The rest of the states lies in shells that aren't named, such as most elements' outer s, or in no orbital, as between the atoms. Most metals' empty p shells aren't projected on, so their neighbours' counts and shares take in part of that weight.", "The d shell of Y is wide enough to take in part of the neighbours' states, so its weight in the filled states and at the Fermi level can be too high.", "These states are calculated without spin–orbit coupling, which would split In 5p.", "The remaining notes are on the crystal's structure and ground state.", "r²SCAN puts the magnetic metals Cr, Fe and Co too low in energy beside many of their compounds, so one that has been made can seem unstable, most of all where that element is among its competing phases."], "values": {"filled_shells": {"Y 4d": {"electrons_per_atom": 2.4, "centre_eV": -2.53, "lower_mark_eV": -6.4, "upper_mark_eV": -0.6}, "Co 3d": {"electrons_per_atom": 8.0, "centre_eV": -1.45, "lower_mark_eV": -2.7, "upper_mark_eV": -0.7}, "In 5s": {"electrons_per_atom": 1.1, "centre_eV": -5.97, "lower_mark_eV": -9.1, "upper_mark_eV": -2.7}, "In 5p": {"electrons_per_atom": 2.0, "centre_eV": -3.54, "lower_mark_eV": -7.9, "upper_mark_eV": -1.0}, "Ga 4s": {"electrons_per_atom": 1.2, "centre_eV": -6.13, "lower_mark_eV": -8.8, "upper_mark_eV": -2.6}, "Ga 4p": {"electrons_per_atom": 2.1, "centre_eV": -3.01, "lower_mark_eV": -7.2, "upper_mark_eV": -0.8}}, "states_at_the_fermi_level_per_eV_per_atom": 0.35, "mean_states_per_eV_per_atom_in_ranges_from_the_fermi_level": {"−1.5 to 0 eV": 0.73, "−0.3 to 0 eV": 0.32, "0 to 0.3 eV": 0.41, "0 to 1.5 eV": 0.44}, "shares_at_the_fermi_level_percent": {"In 5p": 33, "Co 3d": 30, "Y 4d": 16, "Ga 4p": 9, "In 5s": 7, "Ga 4s": 2, "the rest": 3}, "states_at_the_fermi_level_per_eV_per_atom_of_its_element": {"Y 4d": 0.4, "Co 3d": 0.74, "In 5s": 0.044, "In 5p": 0.2, "Ga 4s": 0.04, "Ga 4p": 0.22}}, "structure": {"cell": {"a": 4.463, "c": 7.398}, "sites": [["Y", "1a", 0, 0, 0], ["Co", "1b", 0, 0, 0.5], ["In", "4i", 0, 0.5, 0.3046], ["Ga", "1c", 0.5, 0.5, 0]], "relaxed_in": "r²SCAN", "starting_structure": "a calculated one from the Open Quantum Materials Database"}, "ground_state": {"method": "r²SCAN", "program": "our DFT code", "energy_above_hull_meV_per_atom": 55, "magnetic_order": "none"}, "notes_on_the_results": {"notes": ["Within 1.5 eV of the Fermi level the density of states, per eV and atom and averaged over about 0.1 eV, is highest (1.72) at −1.15 eV. It stays above half of that from −1.33 to −0.93 eV. Within 1.5 eV of the Fermi level it is lowest (0.32) at −0.05 eV."]}, "run_times": {"this_property": ["Our DFT code, r²SCAN single point with density of states (7 atoms, 320 k-points, 2,025-point k-mesh for the density of states): 39 s on 4 vCPUs (AMD EPYC)."]}}